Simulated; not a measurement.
{"formula": "LaTe", "space_group": "Fm-3m", "property": "the elastic constants, and the bulk, shear and Young's moduli, in a hybrid", "method": {"name": "small strains in a hybrid, starting from the crystal as relaxed in PBE0", "program": "dft", "run_in": "PBE0", "as_run": ["The DFT code strained the relaxed crystal in PBE0. Its stresses are corrected for a coarse k-mesh by runs of r²SCAN. r²SCAN has next to no gap there, so that correction is rough. With unscreened exchange a metal's shear constants may be further off."], "in_general": "The crystal is strained slightly along each independent direction, in the hybrid that relaxed it and its own magnetic order. Each cell's atoms are relaxed on a coarse k-mesh, and r²SCAN's change of stress on a fine one corrects for that, except in a magnetic or correlated insulator, or where a strain nearly closes r²SCAN's gap. The moduli are Hill's means at 0 K. The DFT code relaxes the crystal and each strained cell's atoms, and gives the stresses. Our own scripts combine them and fit the constants.", "caveats": ["Those differ slightly, which adds to the error of any difference between the runs, and can by itself fail a check."]}, "caution": "Some of these results are doubtful; see the notes after them.", "values": {"bulk_modulus_in_GPa": 61, "shear_modulus_in_GPa": 22, "Young's_modulus_in_GPa": 58}, "structure": {"cell": {"a": 6.455}, "sites": [["La", "4a", 0, 0, 0], ["Te", "4b", 0.5, 0.5, 0.5]], "relaxed_in": "PBE0", "starting_structure": "a measured one from the Crystallography Open Database"}, "notes_on_the_results": {"notes": ["The DFT code strained the relaxed crystal in PBE0. Its stresses are corrected for a coarse k-mesh by runs of r²SCAN. r²SCAN has next to no gap there, so that correction is rough. With unscreened exchange a metal's shear constants may be further off.", "Elastic constants in GPa (atoms relaxed under strains of about 2%): C₁₁ = 153, C₁₂ = 15.4, C₄₄ = 7.4.", "A polycrystal, by Hill's mean: bulk modulus 61.1 GPa, shear modulus 21.7 GPa, Young's modulus 58.1 GPa, Poisson's ratio 0.34. The crystal is so anisotropic that the mean is only a rough guide, since Reuss's and Voigt's bounds put the shear modulus between 11.5 and 31.9 GPa.", "With 1,000 k-points on the coarse mesh in place of 729, the bulk and shear moduli are 61.2 and 19.4 GPa, and single strains' stiffnesses move by up to 24%.", "Held at the hybrid's lattice and not its own, and with its atoms relaxed, r²SCAN gives a bulk modulus of 63.1 GPa and a shear modulus of 24.1 GPa."], "on_the_method": {"caveats": ["With 1,000 k-points on the coarse mesh in place of 729, the bulk and shear moduli are 61.2 and 19.4 GPa, and single strains' stiffnesses move by up to 24%."]}}, "run_times": {"this_calculation": ["r²SCAN relaxation in a fixed cell for the elastic constants (2 atoms, 18×18×18 k-mesh, 1 step): 8 s on 4 vCPUs (Intel Xeon).", "r²SCAN relaxation in a fixed cell for the elastic constants, 2 runs (2 atoms, 18×18×18 k-mesh, 1 step): 9 to 14 s each on 16 vCPUs (AMD EPYC).", "PBE0 relaxation in a fixed cell for the elastic constants, 2 runs (2 atoms, 9×9×9 k-mesh, 1 step): 43 to 67 s each on 16 vCPUs (AMD EPYC).", "r²SCAN single point for the elastic constants, 4 runs (2 atoms): from 4 s (9×9×9 k-mesh) to 8 s (10×10×10 k-mesh) on 4 vCPUs, summing to 23 s.", "r²SCAN single point for the elastic constants, 2 runs (2 atoms, 18×18×18 k-mesh): 15 to 24 s each on 4 vCPUs.", "PBE0 single point for the elastic constants, 2 runs (2 atoms, 10×10×10 k-mesh): 53 to 88 s each on 16 vCPUs.", "Together these used 78 vCPU-minutes."]}}